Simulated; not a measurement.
{"material": "amorphous SiTiO₄ on GaN", "family": "amorphous insulators on GaN and silicon carbide", "design": {"channel": "GaN", "host": "Si", "guest": "Ti", "share": 0.5, "nitrogen": 0}, "what": "one periodic stack of amorphous SiTiO₄ and GaN(0001), with two interfaces", "formula": "Ga120Ti19H18N120O85Si19", "method": "Quenched from the melt with the learned potential PET-MAD, and partly relaxed in r²SCAN with the channel's inner planes held. The barriers use this stack's line-up, HSE06 edges for the channel, and dielectric-dependent PBE0 edges for the vibrating glass. The channel is two mirrored halves, whose backs are capped with hydrogen and face each other across a gap.", "check_against_measurements": {"summary": "Barriers for holes were compared with 18 photoemission values from three groups, mostly of simple oxides on GaN. A change of insulator within one group's values was 0.63 eV off, against 1.03 eV for predicting no change, but among the metal oxides alone it was hardly better than predicting no change. Barriers for electrons failed the same check (1.6 eV off, no better than no change), and oxynitrides, the interface's own dipole and the other properties are unchecked.", "properties": {"barrier for holes": {"bar": "missed, with an error in a change of 0.63 eV, where 0.5 was allowed and predicting no change gives 1.03", "least_change_taken_as_resolved": "0.65 eV"}}, "failed": {"barrier for electrons": "an error in a change of 1.63 eV, against a bar of 0.50 and 1.60 for predicting no change"}}, "known_limit": "Against 12 measured cases on GaN and SiC, ten of this method's conduction edges were within about 0.8 eV, as often high as low. MgO's was about 3 eV too low, and that of an oxide of Al and Ti 1.5 eV too high. So a change in the barrier for electrons between insulators was no better than predicting none.", "caveats": ["By our own rule, a cell is partly crystallised if its cations' strongest Bragg peak is over half a perfect crystal's. Glassy ones have 0.15 to 0.4 of it, and some lie between.", "The hybrid's gaps of these glasses can miss those of real films by about 2 eV either way. Silica's is 9.9 eV against a measured 8.9 (Afanas'ev and Stesmans, 2000), and MgO's barriers on GaN are 2.3 eV for holes and 0.1 for electrons, against a measured 1.2 and 2.8 (Supardan and colleagues, 2019)."], "against_photoemission": "This very pair wasn't compared. In the check's SiO₂ on GaN, the barrier for holes is within 0.1 eV of the median of 2 series of measurements (whose values span 1.2 eV). In the check's TiO₂ on GaN, the insulator's conduction edge over the channel's valence edge is 0.53 eV above one group's measured value, and the barrier for holes is 0.34 eV above one group's measured value. This design may miss by another amount.", "quench_ps": 13.8, "partly_crystallised": false, "strongest_bragg_peak_of_the_cations": 0.213, "barriers_ev": {"electrons": 0.941, "holes": 2.485}, "r2scan_gap_at_one_k_point_ev": 1.673, "largest_force_left_ev_angstrom": 0.077, "structure_from_learned_potential": {"lattice_angstrom": [[9.567, 5.524, 0.0], [-9.567, 5.524, 0.0], [0.0, 0.0, 46.987]], "sites_fractional": [["Ga", 0.9975, 0.5001, 0.5936], ["Ga", 0.163, 0.8265, 0.5976], ["Ga", 0.0002, 0.9969, 0.5956], ["Ga", 0.1651, 0.3355, 0.5992], ["Ga", 0.3285, 0.6666, 0.5996], ["Ga", 0.333, 0.1702, 0.5977], ["Ga", 0.4958, 0.4986, 0.5971], ["Ga", 0.6658, 0.8313, 0.5981], ["Ga", 0.506, 0.0012, 0.5989], ["Ga", 0.6667, 0.3346, 0.5966], ["Ga", 0.8298, 0.6663, 0.595], ["Ga", 0.8354, 0.167, 0.5948], ["N", 0.1658, 0.6657, 0.5825], ["N", 0.334, 0.9996, 0.5865], ["N", 0.1639, 0.1675, 0.5842], ["N", 0.3291, 0.5008, 0.5842], ["N", 0.4973, 0.8307, 0.5845], ["N", 0.4976, 0.3329, 0.5834], ["N", 0.6611, 0.6647, 0.5834], ["N", 0.8348, 0.9975, 0.5831], ["N", 0.6681, 0.1685, 0.5829], ["N", 0.8303, 0.5009, 0.5822], ["N", 0.0014, 0.8341, 0.5822], ["N", 0.0014, 0.3322, 0.5824], ["Ga", 0.1676, 0.6671, 0.5416], ["Ga", 0.3338, 0.9999, 0.5432], ["Ga", 0.1662, 0.1674, 0.5423], ["Ga", 0.3322, 0.5005, 0.5427], ["Ga", 0.4992, 0.8325, 0.5429], ["Ga", 0.4997, 0.3335, 0.542], ["Ga", 0.6653, 0.6666, 0.542], ["Ga", 0.8333, 0.999, 0.5417], ["Ga", 0.6664, 0.1668, 0.5418], ["Ga", 0.8325, 0.4999, 0.5412], ["Ga", 0.0007, 0.8336, 0.5413], ["Ga", 0.0009, 0.3327, 0.5415], ["N", 0.0, 0.5, 0.5282], ["N", 0.1667, 0.8333, 0.5282], ["N", 0.0, 0.0, 0.5282], ["N", 0.1667, 0.3333, 0.5282], ["N", 0.3333, 0.6667, 0.5282], ["N", 0.3333, 0.1667, 0.5282], ["N", 0.5, 0.5, 0.5282], ["N", 0.6667, 0.8333, 0.5282], ["N", 0.5, 0.0, 0.5282], ["N", 0.6667, 0.3333, 0.5282], ["N", 0.8333, 0.6667, 0.5282], ["N", 0.8333, 0.1667, 0.5282], ["Ga", 0.0, 0.5, 0.4866], ["Ga", 0.1667, 0.8333, 0.4866], ["Ga", 0.0, 0.0, 0.4866], ["Ga", 0.1667, 0.3333, 0.4866], ["Ga", 0.3333, 0.6667, 0.4866], ["Ga", 0.3333, 0.1667, 0.4866], ["Ga", 0.5, 0.5, 0.4866], ["Ga", 0.6667, 0.8333, 0.4866], ["Ga", 0.5, 0.0, 0.4866], ["Ga", 0.6667, 0.3333, 0.4866], ["Ga", 0.8333, 0.6667, 0.4866], ["Ga", 0.8333, 0.1667, 0.4866], ["N", 0.1667, 0.6667, 0.473], ["N", 0.3333, 1.0, 0.473], ["N", 0.1667, 0.1667, 0.473], ["N", 0.3333, 0.5, 0.473], ["N", 0.5, 0.8333, 0.473], ["N", 0.5, 0.3333, 0.473], ["N", 0.6667, 0.6667, 0.473], ["N", 0.8333, 1.0, 0.473], ["N", 0.6667, 0.1667, 0.473], ["N", 0.8333, 0.5, 0.473], ["N", 0.0, 0.8333, 0.473], ["N", 1.0, 0.3333, 0.473], ["Ga", 0.1667, 0.6667, 0.4313], ["Ga", 0.3333, 1.0, 0.4313], ["Ga", 0.1667, 0.1667, 0.4313], ["Ga", 0.3333, 0.5, 0.4313], ["Ga", 0.5, 0.8333, 0.4313], ["Ga", 0.5, 0.3333, 0.4313], ["Ga", 0.6667, 0.6667, 0.4313], ["Ga", 0.8333, 1.0, 0.4313], ["Ga", 0.6667, 0.1667, 0.4313], ["Ga", 0.8333, 0.5, 0.4313], ["Ga", 0.0, 0.8333, 0.4313], ["Ga", 1.0, 0.3333, 0.4313], ["N", 0.0, 0.5, 0.4177], ["N", 0.1667, 0.8333, 0.4177], ["N", 0.0, 0.0, 0.4177], ["N", 0.1667, 0.3333, 0.4177], ["N", 0.3333, 0.6667, 0.4177], ["N", 0.3333, 0.1667, 0.4177], ["N", 0.5, 0.5, 0.4177], ["N", 0.6667, 0.8333, 0.4177], ["N", 0.5, 0.0, 0.4177], ["N", 0.6667, 0.3333, 0.4177], ["N", 0.8333, 0.6667, 0.4177], ["N", 0.8333, 0.1667, 0.4177], ["Ga", 0.0, 0.5, 0.376], ["Ga", 0.1667, 0.8333, 0.376], ["Ga", 0.0, 0.0, 0.376], ["Ga", 0.1667, 0.3333, 0.376], ["Ga", 0.3333, 0.6667, 0.376], ["Ga", 0.3333, 0.1667, 0.376], ["Ga", 0.5, 0.5, 0.376], ["Ga", 0.6667, 0.8333, 0.376], ["Ga", 0.5, 0.0, 0.376], ["Ga", 0.6667, 0.3333, 0.376], ["Ga", 0.8333, 0.6667, 0.376], ["Ga", 0.8333, 0.1667, 0.376], ["N", 0.1667, 0.6667, 0.3624], ["N", 0.3333, 1.0, 0.3624], ["N", 0.1667, 0.1667, 0.3624], ["N", 0.3333, 0.5, 0.3624], ["N", 0.5, 0.8333, 0.3624], ["N", 0.5, 0.3333, 0.3624], ["N", 0.6667, 0.6667, 0.3624], ["N", 0.8333, 1.0, 0.3624], ["N", 0.6667, 0.1667, 0.3624], ["N", 0.8333, 0.5, 0.3624], ["N", 0.0, 0.8333, 0.3624], ["N", 1.0, 0.3333, 0.3624], ["H", 0.3333, 1.0, 0.3407], ["H", 0.1667, 0.1667, 0.3407], ["H", 0.3333, 0.5, 0.3407], ["H", 0.5, 0.8333, 0.3407], ["H", 0.6667, 0.6667, 0.3407], ["H", 0.6667, 0.1667, 0.3407], ["H", 0.8333, 0.5, 0.3407], ["H", 0.0, 0.8333, 0.3407], ["H", 1.0, 0.3333, 0.3407], ["Ga", 0.0009, 0.5003, 0.0008], ["Ga", 0.1612, 0.8312, 0.9997], ["Ga", 0.996, 0.9983, 0.0013], ["Ga", 0.1622, 0.3267, 0.9982], ["Ga", 0.3307, 0.6731, 0.9985], ["Ga", 0.3265, 0.1736, 0.9995], ["Ga", 0.4962, 0.4984, 0.9981], ["Ga", 0.6589, 0.8323, 0.9999], ["Ga", 0.4987, 0.0037, 0.9998], ["Ga", 0.6652, 0.3342, 0.0001], ["Ga", 0.8282, 0.6653, 0.0023], ["Ga", 0.8286, 0.169, 0.0013], ["N", 0.1653, 0.6691, 0.0137], ["N", 0.3275, 0.003, 0.0113], ["N", 0.1576, 0.1637, 0.0152], ["N", 0.329, 0.5011, 0.0106], ["N", 0.4945, 0.8349, 0.0148], ["N", 0.4979, 0.3346, 0.0137], ["N", 0.6618, 0.6666, 0.0138], ["N", 0.8281, 0.9991, 0.013], ["N", 0.6615, 0.1686, 0.0145], ["N", 0.8338, 0.5008, 0.0139], ["N", 0.9963, 0.8309, 0.0146], ["N", 0.0004, 0.3339, 0.0148], ["Ga", 0.167, 0.667, 0.0551], ["Ga", 0.3327, 0.0008, 0.0542], ["Ga", 0.1655, 0.1668, 0.0557], ["Ga", 0.3325, 0.5001, 0.0537], ["Ga", 0.4991, 0.8334, 0.0553], ["Ga", 0.5, 0.3338, 0.0549], ["Ga", 0.6654, 0.6666, 0.0551], ["Ga", 0.8325, 0.9998, 0.0549], ["Ga", 0.6659, 0.167, 0.0554], ["Ga", 0.8337, 0.4997, 0.0553], ["Ga", 0.0001, 0.8332, 0.0557], ["Ga", 0.0008, 0.3334, 0.0553], ["N", 0.0, 0.5, 0.0689], ["N", 0.1667, 0.8333, 0.0689], ["N", 0.0, 0.0, 0.0689], ["N", 0.1667, 0.3333, 0.0689], ["N", 0.3333, 0.6667, 0.0689], ["N", 0.3333, 0.1667, 0.0689], ["N", 0.5, 0.5, 0.0689], ["N", 0.6667, 0.8333, 0.0689], ["N", 0.5, 0.0, 0.0689], ["N", 0.6667, 0.3333, 0.0689], ["N", 0.8333, 0.6667, 0.0689], ["N", 0.8333, 0.1667, 0.0689], ["Ga", 0.0, 0.5, 0.1105], ["Ga", 0.1667, 0.8333, 0.1105], ["Ga", 0.0, 0.0, 0.1105], ["Ga", 0.1667, 0.3333, 0.1105], ["Ga", 0.3333, 0.6667, 0.1105], ["Ga", 0.3333, 0.1667, 0.1105], ["Ga", 0.5, 0.5, 0.1105], ["Ga", 0.6667, 0.8333, 0.1105], ["Ga", 0.5, 0.0, 0.1105], ["Ga", 0.6667, 0.3333, 0.1105], ["Ga", 0.8333, 0.6667, 0.1105], ["Ga", 0.8333, 0.1667, 0.1105], ["N", 0.1667, 0.6667, 0.1242], ["N", 0.3333, 1.0, 0.1242], ["N", 0.1667, 0.1667, 0.1242], ["N", 0.3333, 0.5, 0.1242], ["N", 0.5, 0.8333, 0.1242], ["N", 0.5, 0.3333, 0.1242], ["N", 0.6667, 0.6667, 0.1242], ["N", 0.8333, 1.0, 0.1242], ["N", 0.6667, 0.1667, 0.1242], ["N", 0.8333, 0.5, 0.1242], ["N", 0.0, 0.8333, 0.1242], ["N", 1.0, 0.3333, 0.1242], ["Ga", 0.1667, 0.6667, 0.1658], ["Ga", 0.3333, 1.0, 0.1658], ["Ga", 0.1667, 0.1667, 0.1658], ["Ga", 0.3333, 0.5, 0.1658], ["Ga", 0.5, 0.8333, 0.1658], ["Ga", 0.5, 0.3333, 0.1658], ["Ga", 0.6667, 0.6667, 0.1658], ["Ga", 0.8333, 1.0, 0.1658], ["Ga", 0.6667, 0.1667, 0.1658], ["Ga", 0.8333, 0.5, 0.1658], ["Ga", 0.0, 0.8333, 0.1658], ["Ga", 1.0, 0.3333, 0.1658], ["N", 0.0, 0.5, 0.1794], ["N", 0.1667, 0.8333, 0.1794], ["N", 0.0, 0.0, 0.1794], ["N", 0.1667, 0.3333, 0.1794], ["N", 0.3333, 0.6667, 0.1794], ["N", 0.3333, 0.1667, 0.1794], ["N", 0.5, 0.5, 0.1794], ["N", 0.6667, 0.8333, 0.1794], ["N", 0.5, 0.0, 0.1794], ["N", 0.6667, 0.3333, 0.1794], ["N", 0.8333, 0.6667, 0.1794], ["N", 0.8333, 0.1667, 0.1794], ["Ga", 0.0, 0.5, 0.2211], ["Ga", 0.1667, 0.8333, 0.2211], ["Ga", 0.0, 0.0, 0.2211], ["Ga", 0.1667, 0.3333, 0.2211], ["Ga", 0.3333, 0.6667, 0.2211], ["Ga", 0.3333, 0.1667, 0.2211], ["Ga", 0.5, 0.5, 0.2211], ["Ga", 0.6667, 0.8333, 0.2211], ["Ga", 0.5, 0.0, 0.2211], ["Ga", 0.6667, 0.3333, 0.2211], ["Ga", 0.8333, 0.6667, 0.2211], ["Ga", 0.8333, 0.1667, 0.2211], ["N", 0.1667, 0.6667, 0.2347], ["N", 0.3333, 1.0, 0.2347], ["N", 0.1667, 0.1667, 0.2347], ["N", 0.3333, 0.5, 0.2347], ["N", 0.5, 0.8333, 0.2347], ["N", 0.5, 0.3333, 0.2347], ["N", 0.6667, 0.6667, 0.2347], ["N", 0.8333, 1.0, 0.2347], ["N", 0.6667, 0.1667, 0.2347], ["N", 0.8333, 0.5, 0.2347], ["N", 0.0, 0.8333, 0.2347], ["N", 1.0, 0.3333, 0.2347], ["H", 0.3333, 1.0, 0.2564], ["H", 0.1667, 0.1667, 0.2564], ["H", 0.3333, 0.5, 0.2564], ["H", 0.5, 0.8333, 0.2564], ["H", 0.6667, 0.6667, 0.2564], ["H", 0.6667, 0.1667, 0.2564], ["H", 0.8333, 0.5, 0.2564], ["H", 0.0, 0.8333, 0.2564], ["H", 1.0, 0.3333, 0.2564], ["O", 0.3956, 0.4395, 0.7471], ["O", 0.0491, 0.357, 0.8072], ["O", 0.7357, 0.5037, 0.6803], ["O", 0.041, 0.97, 0.6404], ["Ti", 0.4752, 0.5763, 0.8394], ["O", 0.0958, 0.0029, 0.7924], ["Ti", 0.2435, 0.6349, 0.6743], ["Si", 0.9841, 0.7941, 0.6479], ["O", 0.0863, 0.471, 0.6809], ["O", 0.5759, 0.2654, 0.7896], ["O", 0.7798, 0.9089, 0.818], ["O", 0.8447, 0.1529, 0.6348], ["O", 0.341, 0.7363, 0.9603], ["O", 0.5852, 0.3373, 0.8461], ["Ti", 0.6833, 0.1883, 0.7832], ["O", 0.9623, 0.3289, 0.9173], ["Ti", 0.9762, 0.3456, 0.6547], ["Ti", 0.3414, 0.4143, 0.6627], ["O", 0.6942, 0.8733, 0.636], ["O", 0.711, 0.0323, 0.6815], ["O", 0.6292, 0.4416, 0.9057], ["O", 0.4386, 0.632, 0.8059], ["O", 0.8805, 0.8732, 0.757], ["Si", 0.4973, 0.2871, 0.8172], ["Ti", 0.1985, 0.2072, 0.934], ["O", 0.0607, 0.7653, 0.7725], ["O", 0.0117, 0.9705, 0.9628], ["Ti", 0.1784, 0.7053, 0.9278], ["Si", 0.8323, 0.6371, 0.6998], ["O", 0.0918, 0.4358, 0.8719], ["O", 0.6672, 0.6651, 0.8425], ["O", 0.6206, 0.8263, 0.7408], ["O", 0.7305, 0.2406, 0.7356], ["Ti", 0.1808, 0.0292, 0.8325], ["O", 0.1035, 0.5337, 0.7619], ["O", 0.6805, 0.3796, 0.962], ["Ti", 0.6477, 0.133, 0.7012], ["O", 0.4691, 0.6649, 0.8758], ["O", 0.2935, 0.6772, 0.6376], ["Si", 0.455, 0.3638, 0.7254], ["Ti", 0.086, 0.297, 0.8418], ["O", 0.7373, 0.8535, 0.8953], ["O", 0.0318, 0.0975, 0.9091], ["O", 0.655, 0.6445, 0.7689], ["O", 0.4865, 0.1342, 0.8914], ["O", 0.9401, 0.8875, 0.8552], ["O", 0.7279, 0.1592, 0.817], ["O", 0.8141, 0.3658, 0.8791], ["Si", 0.0139, 0.4628, 0.7909], ["O", 0.6151, 0.4154, 0.7367], ["O", 0.5137, 0.8562, 0.9153], ["O", 0.8066, 0.3055, 0.6761], ["O", 0.2456, 0.9979, 0.6767], ["Ti", 0.7745, 0.4189, 0.7439], ["O", 0.2749, 0.1031, 0.9226], ["Si", 0.3181, 0.0309, 0.8979], ["O", 0.3039, 0.1936, 0.6361], ["Ti", 0.6274, 0.3118, 0.8826], ["Ti", 0.9292, 0.933, 0.8939], ["O", 0.1097, 0.7924, 0.9597], ["O", 0.4626, 0.4914, 0.6356], ["O", 0.964, 0.4582, 0.6313], ["Ti", 0.7532, 0.0354, 0.8387], ["O", 0.1007, 0.2949, 0.9596], ["O", 0.2293, 0.0254, 0.8699], ["O", 0.3562, 0.1423, 0.8195], ["Ti", 0.4792, 0.5337, 0.7795], ["O", 0.1352, 0.1743, 0.8351], ["O", 0.8965, 0.5767, 0.7247], ["O", 0.0256, 0.5822, 0.8124], ["O", 0.5928, 0.0082, 0.7722], ["O", 0.4768, 0.4228, 0.8092], ["O", 0.744, 0.7008, 0.7151], ["O", 0.6049, 0.9324, 0.8618], ["O", 0.438, 0.3867, 0.6924], ["O", 0.032, 0.4941, 0.962], ["O", 0.1612, 0.162, 0.6843], ["O", 0.8811, 0.721, 0.8116], ["Si", 0.5216, 0.8946, 0.7471], ["O", 0.3668, 0.1968, 0.7315], ["Si", 0.1888, 0.0829, 0.6572], ["O", 0.257, 0.6074, 0.9137], ["O", 0.2794, 0.3647, 0.9104], ["Si", 0.5825, 0.8271, 0.8882], ["Si", 0.7273, 0.7666, 0.7447], ["O", 0.512, 0.9782, 0.7197], ["Ti", 0.1826, 0.7072, 0.7454], ["O", 0.1159, 0.9423, 0.7349], ["Si", 0.0316, 0.7298, 0.8083], ["Si", 0.037, 0.9064, 0.7656], ["Ti", 0.2809, 0.4986, 0.8897], ["Si", 0.6894, 0.3507, 0.667], ["O", 0.5633, 0.0206, 0.636], ["O", 0.3002, 0.4371, 0.851], ["O", 0.959, 0.7615, 0.6819], ["Ti", 0.6702, 0.5094, 0.9431], ["O", 0.9659, 0.819, 0.9159], ["O", 0.3547, 0.5654, 0.6815], ["O", 0.112, 0.7816, 0.6352], ["O", 0.8378, 0.7033, 0.6326], ["O", 0.5174, 0.002, 0.9612], ["O", 0.269, 0.8698, 0.9087], ["O", 0.5353, 0.5216, 0.9596], ["Si", 0.6975, 0.0119, 0.6473], ["Si", 0.9688, 0.4344, 0.893], ["O", 0.6199, 0.8238, 0.9621], ["O", 0.9101, 0.159, 0.8556], ["Si", 0.8168, 0.7952, 0.8321], ["O", 0.3627, 0.7824, 0.757], ["O", 0.8356, 0.6829, 0.9612], ["Ti", 0.2263, 0.0732, 0.7098], ["O", 0.0217, 0.5908, 0.9059], ["O", 0.5628, 0.2211, 0.6854], ["O", 0.3002, 0.2486, 0.9668], ["O", 0.8327, 0.2161, 0.9643], ["O", 0.2104, 0.7177, 0.7089], ["Si", 0.978, 0.3329, 0.9511], ["O", 0.8493, 0.3881, 0.7787], ["Si", 0.9826, 0.8227, 0.9499], ["O", 0.6522, 0.345, 0.6345], ["O", 0.1539, 0.3438, 0.6393], ["O", 0.1521, 0.8466, 0.8268], ["Si", 0.504, 0.8582, 0.9498]]}, "structure_after_r2scan": {"lattice_angstrom": [[9.567, 5.524, 0.0], [-9.567, 5.524, 0.0], [0.0, 0.0, 46.987]], "sites_fractional": [["Ga", 0.9989, 0.5016, 0.5937], ["Ga", 0.1645, 0.8265, 0.5977], ["Ga", 0.0012, 0.997, 0.5952], ["Ga", 0.1662, 0.3363, 0.5991], ["Ga", 0.3306, 0.6679, 0.5992], ["Ga", 0.3333, 0.1716, 0.5986], ["Ga", 0.4981, 0.5004, 0.5967], ["Ga", 0.6675, 0.8332, 0.5983], ["Ga", 0.5081, 0.0026, 0.5993], ["Ga", 0.6672, 0.335, 0.5962], ["Ga", 0.8307, 0.6667, 0.5953], ["Ga", 0.8371, 0.1683, 0.5947], ["N", 0.1675, 0.6664, 0.5824], ["N", 0.3353, 0.0012, 0.5871], ["N", 0.165, 0.1681, 0.5845], ["N", 0.3305, 0.5013, 0.5842], ["N", 0.4993, 0.8325, 0.5845], ["N", 0.4975, 0.333, 0.5835], ["N", 0.6635, 0.6669, 0.5835], ["N", 0.8363, 0.9989, 0.583], ["N", 0.6696, 0.1694, 0.583], ["N", 0.8314, 0.5016, 0.5822], ["N", 0.0025, 0.8343, 0.5824], ["N", 0.0029, 0.3339, 0.5825], ["Ga", 0.1679, 0.6672, 0.5415], ["Ga", 0.3341, 0.0003, 0.5433], ["Ga", 0.1666, 0.1676, 0.5423], ["Ga", 0.3324, 0.5006, 0.5426], ["Ga", 0.4995, 0.8328, 0.5429], ["Ga", 0.4994, 0.3333, 0.542], ["Ga", 0.6657, 0.667, 0.542], ["Ga", 0.8334, 0.9992, 0.5416], ["Ga", 0.6665, 0.1668, 0.5418], ["Ga", 0.8327, 0.5001, 0.5412], ["Ga", 0.0007, 0.8335, 0.5413], ["Ga", 0.0012, 0.3331, 0.5414], ["N", 0.0, 0.5, 0.5282], ["N", 0.1667, 0.8333, 0.5282], ["N", 0.0, 0.0, 0.5282], ["N", 0.1667, 0.3333, 0.5282], ["N", 0.3333, 0.6667, 0.5282], ["N", 0.3333, 0.1667, 0.5282], ["N", 0.5, 0.5, 0.5282], ["N", 0.6667, 0.8333, 0.5282], ["N", 0.5, 0.0, 0.5282], ["N", 0.6667, 0.3333, 0.5282], ["N", 0.8333, 0.6667, 0.5282], ["N", 0.8333, 0.1667, 0.5282], ["Ga", 0.0, 0.5, 0.4866], ["Ga", 0.1667, 0.8333, 0.4866], ["Ga", 0.0, 0.0, 0.4866], ["Ga", 0.1667, 0.3333, 0.4866], ["Ga", 0.3333, 0.6667, 0.4866], ["Ga", 0.3333, 0.1667, 0.4866], ["Ga", 0.5, 0.5, 0.4866], ["Ga", 0.6667, 0.8333, 0.4866], ["Ga", 0.5, 0.0, 0.4866], ["Ga", 0.6667, 0.3333, 0.4866], ["Ga", 0.8333, 0.6667, 0.4866], ["Ga", 0.8333, 0.1667, 0.4866], ["N", 0.1667, 0.6667, 0.473], ["N", 0.3333, 1.0, 0.473], ["N", 0.1667, 0.1667, 0.473], ["N", 0.3333, 0.5, 0.473], ["N", 0.5, 0.8333, 0.473], ["N", 0.5, 0.3333, 0.473], ["N", 0.6667, 0.6667, 0.473], ["N", 0.8333, 1.0, 0.473], ["N", 0.6667, 0.1667, 0.473], ["N", 0.8333, 0.5, 0.473], ["N", 0.0, 0.8333, 0.473], ["N", 1.0, 0.3333, 0.473], ["Ga", 0.1667, 0.6667, 0.4313], ["Ga", 0.3333, 1.0, 0.4313], ["Ga", 0.1667, 0.1667, 0.4313], ["Ga", 0.3333, 0.5, 0.4313], ["Ga", 0.5, 0.8333, 0.4313], ["Ga", 0.5, 0.3333, 0.4313], ["Ga", 0.6667, 0.6667, 0.4313], ["Ga", 0.8333, 1.0, 0.4313], ["Ga", 0.6667, 0.1667, 0.4313], ["Ga", 0.8333, 0.5, 0.4313], ["Ga", 0.0, 0.8333, 0.4313], ["Ga", 1.0, 0.3333, 0.4313], ["N", 0.0, 0.5, 0.4177], ["N", 0.1667, 0.8333, 0.4177], ["N", 0.0, 0.0, 0.4177], ["N", 0.1667, 0.3333, 0.4177], ["N", 0.3333, 0.6667, 0.4177], ["N", 0.3333, 0.1667, 0.4177], ["N", 0.5, 0.5, 0.4177], ["N", 0.6667, 0.8333, 0.4177], ["N", 0.5, 0.0, 0.4177], ["N", 0.6667, 0.3333, 0.4177], ["N", 0.8333, 0.6667, 0.4177], ["N", 0.8333, 0.1667, 0.4177], ["Ga", 0.0, 0.5, 0.376], ["Ga", 0.1667, 0.8333, 0.376], ["Ga", 0.0, 0.0, 0.376], ["Ga", 0.1667, 0.3333, 0.376], ["Ga", 0.3333, 0.6667, 0.376], ["Ga", 0.3333, 0.1667, 0.376], ["Ga", 0.5, 0.5, 0.376], ["Ga", 0.6667, 0.8333, 0.376], ["Ga", 0.5, 0.0, 0.376], ["Ga", 0.6667, 0.3333, 0.376], ["Ga", 0.8333, 0.6667, 0.376], ["Ga", 0.8333, 0.1667, 0.376], ["N", 0.1667, 0.6667, 0.3624], ["N", 0.3333, 1.0, 0.3624], ["N", 0.1667, 0.1667, 0.3624], ["N", 0.3333, 0.5, 0.3624], ["N", 0.5, 0.8333, 0.3624], ["N", 0.5, 0.3333, 0.3624], ["N", 0.6667, 0.6667, 0.3624], ["N", 0.8333, 1.0, 0.3624], ["N", 0.6667, 0.1667, 0.3624], ["N", 0.8333, 0.5, 0.3624], ["N", 0.0, 0.8333, 0.3624], ["N", 1.0, 0.3333, 0.3624], ["H", 0.3333, 1.0, 0.3407], ["H", 0.1667, 0.1667, 0.3407], ["H", 0.3333, 0.5, 0.3407], ["H", 0.5, 0.8333, 0.3407], ["H", 0.6667, 0.6667, 0.3407], ["H", 0.6667, 0.1667, 0.3407], ["H", 0.8333, 0.5, 0.3407], ["H", 0.0, 0.8333, 0.3407], ["H", 1.0, 0.3333, 0.3407], ["Ga", 0.0038, 0.4977, 0.0004], ["Ga", 0.1662, 0.8289, 1.0], ["Ga", 0.0002, 0.9962, 0.0007], ["Ga", 0.1636, 0.3269, 0.9992], ["Ga", 0.3345, 0.6725, 0.9984], ["Ga", 0.3306, 0.1698, 0.9996], ["Ga", 0.502, 0.4988, 0.9982], ["Ga", 0.663, 0.8313, 0.0005], ["Ga", 0.5028, 0.0025, 0.9998], ["Ga", 0.6682, 0.3331, 0.0004], ["Ga", 0.8324, 0.664, 0.0025], ["Ga", 0.8323, 0.167, 0.0008], ["N", 0.1684, 0.6663, 0.0136], ["N", 0.3316, 0.0004, 0.0116], ["N", 0.1627, 0.1636, 0.0145], ["N", 0.3334, 0.5006, 0.0104], ["N", 0.4978, 0.8336, 0.0148], ["N", 0.5005, 0.3333, 0.0135], ["N", 0.6661, 0.6656, 0.0138], ["N", 0.833, 0.9981, 0.0129], ["N", 0.6662, 0.1678, 0.0142], ["N", 0.8372, 0.4994, 0.0139], ["N", 0.0009, 0.8296, 0.0146], ["N", 0.0022, 0.3322, 0.015], ["Ga", 0.1672, 0.6666, 0.0551], ["Ga", 0.3333, 0.0003, 0.0544], ["Ga", 0.166, 0.1667, 0.0554], ["Ga", 0.3333, 0.5003, 0.0538], ["Ga", 0.4993, 0.8333, 0.0554], ["Ga", 0.5001, 0.3336, 0.0549], ["Ga", 0.666, 0.6665, 0.0552], ["Ga", 0.8333, 0.9999, 0.0548], ["Ga", 0.6665, 0.1668, 0.0553], ["Ga", 0.8342, 0.4995, 0.0554], ["Ga", 0.0005, 0.8331, 0.0557], ["Ga", 0.0006, 0.3332, 0.0555], ["N", 0.0, 0.5, 0.0689], ["N", 0.1667, 0.8333, 0.0689], ["N", 0.0, 0.0, 0.0689], ["N", 0.1667, 0.3333, 0.0689], ["N", 0.3333, 0.6667, 0.0689], ["N", 0.3333, 0.1667, 0.0689], ["N", 0.5, 0.5, 0.0689], ["N", 0.6667, 0.8333, 0.0689], ["N", 0.5, 0.0, 0.0689], ["N", 0.6667, 0.3333, 0.0689], ["N", 0.8333, 0.6667, 0.0689], ["N", 0.8333, 0.1667, 0.0689], ["Ga", 0.0, 0.5, 0.1105], ["Ga", 0.1667, 0.8333, 0.1105], ["Ga", 0.0, 0.0, 0.1105], ["Ga", 0.1667, 0.3333, 0.1105], ["Ga", 0.3333, 0.6667, 0.1105], ["Ga", 0.3333, 0.1667, 0.1105], ["Ga", 0.5, 0.5, 0.1105], ["Ga", 0.6667, 0.8333, 0.1105], ["Ga", 0.5, 0.0, 0.1105], ["Ga", 0.6667, 0.3333, 0.1105], ["Ga", 0.8333, 0.6667, 0.1105], ["Ga", 0.8333, 0.1667, 0.1105], ["N", 0.1667, 0.6667, 0.1242], ["N", 0.3333, 1.0, 0.1242], ["N", 0.1667, 0.1667, 0.1242], ["N", 0.3333, 0.5, 0.1242], ["N", 0.5, 0.8333, 0.1242], ["N", 0.5, 0.3333, 0.1242], ["N", 0.6667, 0.6667, 0.1242], ["N", 0.8333, 1.0, 0.1242], ["N", 0.6667, 0.1667, 0.1242], ["N", 0.8333, 0.5, 0.1242], ["N", 0.0, 0.8333, 0.1242], ["N", 1.0, 0.3333, 0.1242], ["Ga", 0.1667, 0.6667, 0.1658], ["Ga", 0.3333, 1.0, 0.1658], ["Ga", 0.1667, 0.1667, 0.1658], ["Ga", 0.3333, 0.5, 0.1658], ["Ga", 0.5, 0.8333, 0.1658], ["Ga", 0.5, 0.3333, 0.1658], ["Ga", 0.6667, 0.6667, 0.1658], ["Ga", 0.8333, 1.0, 0.1658], ["Ga", 0.6667, 0.1667, 0.1658], ["Ga", 0.8333, 0.5, 0.1658], ["Ga", 0.0, 0.8333, 0.1658], ["Ga", 1.0, 0.3333, 0.1658], ["N", 0.0, 0.5, 0.1794], ["N", 0.1667, 0.8333, 0.1794], ["N", 0.0, 0.0, 0.1794], ["N", 0.1667, 0.3333, 0.1794], ["N", 0.3333, 0.6667, 0.1794], ["N", 0.3333, 0.1667, 0.1794], ["N", 0.5, 0.5, 0.1794], ["N", 0.6667, 0.8333, 0.1794], ["N", 0.5, 0.0, 0.1794], ["N", 0.6667, 0.3333, 0.1794], ["N", 0.8333, 0.6667, 0.1794], ["N", 0.8333, 0.1667, 0.1794], ["Ga", 0.0, 0.5, 0.2211], ["Ga", 0.1667, 0.8333, 0.2211], ["Ga", 0.0, 0.0, 0.2211], ["Ga", 0.1667, 0.3333, 0.2211], ["Ga", 0.3333, 0.6667, 0.2211], ["Ga", 0.3333, 0.1667, 0.2211], ["Ga", 0.5, 0.5, 0.2211], ["Ga", 0.6667, 0.8333, 0.2211], ["Ga", 0.5, 0.0, 0.2211], ["Ga", 0.6667, 0.3333, 0.2211], ["Ga", 0.8333, 0.6667, 0.2211], ["Ga", 0.8333, 0.1667, 0.2211], ["N", 0.1667, 0.6667, 0.2347], ["N", 0.3333, 1.0, 0.2347], ["N", 0.1667, 0.1667, 0.2347], ["N", 0.3333, 0.5, 0.2347], ["N", 0.5, 0.8333, 0.2347], ["N", 0.5, 0.3333, 0.2347], ["N", 0.6667, 0.6667, 0.2347], ["N", 0.8333, 1.0, 0.2347], ["N", 0.6667, 0.1667, 0.2347], ["N", 0.8333, 0.5, 0.2347], ["N", 0.0, 0.8333, 0.2347], ["N", 1.0, 0.3333, 0.2347], ["H", 0.3333, 1.0, 0.2564], ["H", 0.1667, 0.1667, 0.2564], ["H", 0.3333, 0.5, 0.2564], ["H", 0.5, 0.8333, 0.2564], ["H", 0.6667, 0.6667, 0.2564], ["H", 0.6667, 0.1667, 0.2564], ["H", 0.8333, 0.5, 0.2564], ["H", 0.0, 0.8333, 0.2564], ["H", 1.0, 0.3333, 0.2564], ["O", 0.3944, 0.4465, 0.7471], ["O", 0.1056, 0.3735, 0.8067], ["O", 0.7316, 0.5028, 0.68], ["O", 0.0461, 0.9618, 0.6414], ["Ti", 0.4956, 0.5821, 0.8392], ["O", 0.1284, 0.001, 0.7882], ["Ti", 0.2506, 0.634, 0.6743], ["Si", 0.9866, 0.7863, 0.6483], ["O", 0.0901, 0.4709, 0.6814], ["O", 0.6522, 0.3235, 0.7877], ["O", 0.8046, 0.908, 0.8173], ["O", 0.8507, 0.1572, 0.6346], ["O", 0.3481, 0.7364, 0.9597], ["O", 0.6056, 0.3395, 0.8447], ["Ti", 0.7303, 0.2032, 0.7859], ["O", 0.9837, 0.3264, 0.9168], ["Ti", 0.9792, 0.3498, 0.6548], ["Ti", 0.3431, 0.4166, 0.6609], ["O", 0.6995, 0.8766, 0.636], ["O", 0.721, 0.0391, 0.6816], ["O", 0.6476, 0.4378, 0.9049], ["O", 0.4572, 0.6373, 0.8058], ["O", 0.9098, 0.872, 0.753], ["Si", 0.5396, 0.3071, 0.8135], ["Ti", 0.2075, 0.1955, 0.9323], ["O", 0.0617, 0.7454, 0.7729], ["O", 0.0146, 0.958, 0.9627], ["Ti", 0.1967, 0.7085, 0.9262], ["Si", 0.8317, 0.632, 0.7001], ["O", 0.116, 0.4331, 0.8712], ["O", 0.6841, 0.6636, 0.8432], ["O", 0.6482, 0.8445, 0.7406], ["O", 0.7328, 0.2575, 0.734], ["Ti", 0.2345, 0.0393, 0.8252], ["O", 0.1496, 0.5581, 0.7631], ["O", 0.6885, 0.3726, 0.9619], ["Ti", 0.6577, 0.1434, 0.7005], ["O", 0.4856, 0.6675, 0.8755], ["O", 0.2998, 0.676, 0.6375], ["Si", 0.44, 0.3591, 0.7253], ["Ti", 0.1292, 0.2976, 0.84], ["O", 0.7411, 0.8241, 0.9015], ["O", 0.0317, 0.0864, 0.9108], ["O", 0.673, 0.654, 0.7675], ["O", 0.5167, 0.1351, 0.8916], ["O", 0.9437, 0.8819, 0.8583], ["O", 0.7478, 0.1632, 0.8207], ["O", 0.8365, 0.3614, 0.878], ["Si", 0.0531, 0.4659, 0.7897], ["O", 0.6017, 0.4125, 0.7352], ["O", 0.5265, 0.8567, 0.9153], ["O", 0.8082, 0.3101, 0.6752], ["O", 0.272, 0.9981, 0.6742], ["Ti", 0.7549, 0.4157, 0.7478], ["O", 0.28, 0.1005, 0.9142], ["Si", 0.3451, 0.0321, 0.8936], ["O", 0.2986, 0.1954, 0.6373], ["Ti", 0.6509, 0.3128, 0.8813], ["Ti", 0.9327, 0.9178, 0.8967], ["O", 0.122, 0.7871, 0.9597], ["O", 0.4713, 0.4951, 0.6354], ["O", 0.9701, 0.4643, 0.6317], ["Ti", 0.7885, 0.0383, 0.8391], ["O", 0.1182, 0.2928, 0.96], ["O", 0.2876, 0.0328, 0.8617], ["O", 0.4093, 0.153, 0.8094], ["Ti", 0.4951, 0.5433, 0.7782], ["O", 0.179, 0.1746, 0.8315], ["O", 0.8801, 0.5695, 0.7271], ["O", 0.0331, 0.5678, 0.8121], ["O", 0.6354, 0.0293, 0.7718], ["O", 0.5028, 0.4327, 0.8067], ["O", 0.7478, 0.7058, 0.7129], ["O", 0.6528, 0.9369, 0.8646], ["O", 0.4174, 0.3704, 0.6921], ["O", 0.0384, 0.4848, 0.9622], ["O", 0.1508, 0.1207, 0.6882], ["O", 0.9011, 0.718, 0.814], ["Si", 0.5501, 0.9133, 0.7475], ["O", 0.355, 0.1934, 0.7331], ["Si", 0.1935, 0.0727, 0.6582], ["O", 0.2756, 0.6068, 0.9137], ["O", 0.2928, 0.3619, 0.9107], ["Si", 0.6022, 0.8218, 0.8903], ["Si", 0.7475, 0.7755, 0.7431], ["O", 0.5283, 0.9919, 0.7207], ["Ti", 0.2135, 0.7278, 0.7457], ["O", 0.1554, 0.9076, 0.735], ["Si", 0.0468, 0.7196, 0.8085], ["Si", 0.0594, 0.8921, 0.7635], ["Ti", 0.2995, 0.4971, 0.89], ["Si", 0.6885, 0.3522, 0.6664], ["O", 0.5691, 0.0238, 0.6363], ["O", 0.3286, 0.4336, 0.8516], ["O", 0.9663, 0.751, 0.6824], ["Ti", 0.6784, 0.5016, 0.9428], ["O", 0.9838, 0.8079, 0.9161], ["O", 0.3612, 0.5652, 0.6815], ["O", 0.1138, 0.7744, 0.6351], ["O", 0.8395, 0.698, 0.6332], ["O", 0.527, 0.0009, 0.9614], ["O", 0.2874, 0.8713, 0.9062], ["O", 0.5431, 0.5127, 0.9596], ["Si", 0.7041, 0.0159, 0.6475], ["Si", 0.9913, 0.4299, 0.8921], ["O", 0.6239, 0.8182, 0.9628], ["O", 0.9522, 0.1621, 0.8532], ["Si", 0.835, 0.7932, 0.8333], ["O", 0.3924, 0.8064, 0.7588], ["O", 0.8441, 0.6738, 0.9614], ["Ti", 0.2454, 0.0525, 0.7095], ["O", 0.0421, 0.587, 0.9047], ["O", 0.5632, 0.2219, 0.6849], ["O", 0.3077, 0.2134, 0.9634], ["O", 0.8475, 0.205, 0.9632], ["O", 0.2369, 0.7223, 0.7092], ["Si", 0.9928, 0.3265, 0.9508], ["O", 0.899, 0.3625, 0.7753], ["Si", 0.9918, 0.812, 0.9502], ["O", 0.6511, 0.3449, 0.634], ["O", 0.1581, 0.3467, 0.6395], ["O", 0.1776, 0.8436, 0.8236], ["Si", 0.5128, 0.8572, 0.9498]]}, "definitions": "The barrier for holes is the channel's valence edge less the insulator's, and that for electrons is the insulator's conduction edge less the channel's. By our own rule, the glass's valence edge passes over one filled level for every 20 anions, which in oxides usually puts it 0.2 to 0.7 eV under the highest, and with nitrogen can put it further. Its conduction edge passes over up to as many empty levels that are spread over fewer than ten atoms.", "run_times": ["r²SCAN and HSE06 on the channel's crystal (4 atoms): 11 s on 16 vCPUs (Intel Xeon).", "melt, quench and vibrations of the glass with PET-MAD, 6 runs (108 atoms): 1,523 to 1,794 s each on 4 vCPUs (AMD EPYC).", "r²SCAN relaxation of the glass in the DFT code, 6 runs (108 atoms): 120 to 545 s each on 16 vCPUs (AMD EPYC, Intel Xeon).", "levels of the glass in the DFT code, once with HSE06 and twice with dielectric-dependent PBE0, 6 runs (108 atoms): 301 to 599 s each on 16 vCPUs (AMD EPYC, Intel Xeon).", "melt and quench of the insulator on the channel with PET-MAD, 10 runs (291 atoms): 601 to 1,738 s each on 16 vCPUs (AMD EPYC, Intel Xeon).", "r²SCAN relaxation of the stack in the DFT code, 10 runs (381 atoms): 398 to 721 s each on 16 vCPUs (AMD EPYC, Intel Xeon)."]}